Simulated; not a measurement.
{"formula": "La3Rh2Ir7", "space_group": "R-3m", "property": "band gap", "method": {"name": "HSE06, without phonons or spin–orbit coupling", "program": "dft", "known_error": "In our tests HSE06 closed several narrow gaps, of up to 0.3 eV, and an optical one of 0.75 eV. A zero can also be false where the real crystal has a lower symmetry."}, "values": {"band_gap_eV": 0.0, "band_gap_with_spin_orbit_eV": null}, "structure": {"cell": {"a": 5.361, "c": 26.585}, "sites": [["La", "3a", 0, 0, 0], ["La", "6c", 0, 0, 0.1395], ["Rh", "6c", 0, 0, 0.3319], ["Ir", "3b", 0, 0, 0.5], ["Ir", "18h", 0.165, 0.835, 0.4137]], "relaxed_in": "r²SCAN", "starting_structure": "a calculated one from the Alexandria database"}, "ground_state": {"method": "r²SCAN", "program": "dft", "energy_above_hull_meV_per_atom": 0, "band_gap_eV": 0.0, "band_gap_with_spin_orbit_eV": 0.0, "magnetic_order": "none"}, "notes_on_the_results": {"notes": ["HSE06 with spin–orbit coupling wasn't run, since so plain a metal would have no gap with it either."]}, "run_times": {"this_property": ["HSE06 single point with band energies (12 atoms, 64 k-points, bands at 8 k-points): 43 s on 16 vCPUs (AMD EPYC)."]}}